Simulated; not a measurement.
{"formula": "CoSi", "space_group": "P2_13", "property": "lattice thermal conductivity", "of": {"temperature_K": 300}, "method": {"name": "the phonons' Boltzmann equation with three-phonon, four-phonon and isotope scattering but none by electrons, and wave-like tunnelling between branches, on forces from r²SCAN", "program": "The DFT code, phono3py 4.13 and FourPhonon 1.3, with our own scripts for the force constants", "known_error": "In our test on six metals, against the lattice's part in published calculations that have the electrons' scattering, three came within 15% and three were about 2 to 4 times too high, and four carbides and nitrides that we checked for their high values were 4 to 9 times too high."}, "notes": ["The conductivity is a mean over directions, for the perfect lattice as it is at 0 K, whether or not that survives to this temperature.", "The force constants were fitted to the forces in 108 randomly displaced supercells, without the long-range forces of Born charges, which need a gap.", "In r²SCAN the crystal has no gap, or one of under 0.1 eV. Heat that electrons carry, which is most of a good metal's, is left out, and so is their scattering of phonons. In our test, InAs, InSb and black phosphorus, whose calculated gaps are under 0.1 eV, came within 13% of their measured conductivities. Cu, TiC and θ-TaN came within 15% of the lattice's part in published calculations that have that scattering, but W was 4 times as high. Al was about 2 to 3.5 times as high as published even without it.", "The strongest bonds set the cubic forces' share, which says little of a loosely held atom.", "The carriers' medians are weighted by the heat that each mode carries, and that of the free path needn't be the product of the other two. These medians follow whichever modes still carry the heat, so more scattering can raise them.", "Branches are counted from the lowest at each wavevector.", "The phonons' mesh has 1,331 wavevectors, and a listed mode's share of the heat is that of all its equivalent wavevectors together. The modes nearest Γ also stand for the longer waves that the mesh misses, so their shares, and those of the lowest frequencies, depend on the mesh.", "Tunnelling between branches is in the conductivity, and is left out of the shares of the heat and of the medians. Tunnelling isn't calculated again for any figure in grains, with one isotope or without four-phonon scattering.", "The grains' walls are taken to scatter every phonon.", "The heat capacity and the diffusivity too are the vibrations' alone.", "The supercells' electrons are smeared by 0.2 eV, which weakens any anomaly that comes from the Fermi surface.", "Wavevectors q are in the reciprocal axes of the conventional cell."], "caution": "The crystal's structure or ground state is in some doubt; see the notes after the results.", "values": {"conductivity_W_per_m_K": 16, "isotopically_pure_conductivity_W_per_m_K": 16, "conductivity_in_100_nm_grains_W_per_m_K": 11, "lattice_thermal_diffusivity_mm2_per_s": 4.7, "isochoric_heat_capacity_MJ_per_m3_K": 3.32, "heat_carriers": {"median_free_path_nm": 27, "median_speed_km_per_s": 4.0, "median_lifetime_ps": 6.9, "percent_of_heat_capacity_that_carries_half_the_heat": 1.9}, "frequency_below_which_heat_is_carried_cm-1": {"50%": 127, "90%": 243}, "percent_of_heat_by_frequency_cm-1": {"0 to 50": 10, "50 to 100": 28, "100 to 150": 24, "150 to 200": 20, "200 to 250": 10, "250 to 300": 5, "over 300": 3}, "percent_of_heat_by_branch": {"1": 20, "2": 27, "3": 30, "4": 4, "5": 1, "6": 1, "7 to 24": 16}, "modes_that_carry_the_most_heat": [{"branch": 3, "at": "q = (1/11, 0, 0)", "equivalent_wavevectors": 6, "frequency_cm-1": 53, "speed_km_per_s": 7.5, "lifetime_ps": 39, "percent_of_heat": 5.9}, {"branch": 3, "at": "q = (1/11, 1/11, 0)", "equivalent_wavevectors": 12, "frequency_cm-1": 76, "speed_km_per_s": 7.5, "lifetime_ps": 18, "percent_of_heat": 4.6}, {"branch": 2, "at": "q = (1/11, 1/11, 0)", "equivalent_wavevectors": 12, "frequency_cm-1": 43, "speed_km_per_s": 4.4, "lifetime_ps": 32, "percent_of_heat": 2.8}, {"branch": 3, "at": "q = (2/11, 1/11, 1/11)", "equivalent_wavevectors": 24, "frequency_cm-1": 127, "speed_km_per_s": 6.8, "lifetime_ps": 8.8, "percent_of_heat": 2.7}, {"branch": 2, "at": "q = (1/11, 0, 0)", "equivalent_wavevectors": 6, "frequency_cm-1": 31, "speed_km_per_s": 4.4, "lifetime_ps": 51, "percent_of_heat": 2.6}, {"branch": 1, "at": "q = (1/11, 0, 0)", "equivalent_wavevectors": 6, "frequency_cm-1": 30, "speed_km_per_s": 4.4, "lifetime_ps": 50, "percent_of_heat": 2.5}, {"branch": 1, "at": "q = (1/11, 1/11, 0)", "equivalent_wavevectors": 12, "frequency_cm-1": 41, "speed_km_per_s": 4.2, "lifetime_ps": 31, "percent_of_heat": 2.4}, {"branch": 3, "at": "q = (1/11, 1/11, 1/11)", "equivalent_wavevectors": 8, "frequency_cm-1": 92, "speed_km_per_s": 7.4, "lifetime_ps": 16, "percent_of_heat": 2.3}], "heat_capacity_weighted_anharmonic_linewidth_percent_of_frequency": 0.71, "cubic_forces_at_classical_thermal_displacements_percent_of_harmonic": 14, "four_phonon_percent_of_heat_carrying_phonons_scattering": 4, "tunnelling_percent_of_conductivity": 1}, "measured": ["Measured: thermal conductivity 13 W/(m K) (298 K).", "Measured: thermal conductivity 14.32 W/(m K) (293 K)."], "structure": {"cell": {"a": 4.383}, "sites": [["Co", "4a", 0.1043, 0.1043, 0.1043], ["Si", "4a", 0.4065, 0.4065, 0.4065]], "relaxed_in": "r²SCAN", "starting_structure": "a measured one from the Crystallography Open Database"}, "ground_state": {"method": "r²SCAN", "program": "dft", "energy_above_hull_meV_per_atom": 0, "magnetic_order": "none"}, "notes_on_the_results": {"notes": ["The conductivity would be 4% higher without four-phonon scattering, and 1% lower in the relaxation-time approximation.", "Our own correction for the longest sound waves, which phono3py's mesh samples poorly, gives 9% of the conductivity.", "A separate calculation of its harmonic spectrum, by frozen waves, found no imaginary mode at its own wavevectors.", "The remaining notes are on the crystal's structure and ground state.", "Learned potentials relaxed some other structures of this formula and put them higher, and DFT didn't calculate them, so one may still be lower."]}, "run_times": {"this_property": ["Drawing of randomly displaced supercells: 1 s on 4 vCPUs (Intel Xeon).", "r²SCAN single point, 112 runs: from 11 s (24 atoms, 72 k-points) to 2.1 min (40 atoms, 32 k-points) on 16 vCPUs, summing to 83 min.", "phono3py and FourPhonon, phonon Boltzmann transport with three-phonon scattering and randomly sampled four-phonon processes, after a fit of force constants to given forces (8 atoms, 1,331 three-phonon q-points): 1.8 min on 16 vCPUs (AMD EPYC).", "Together these used 22 vCPU-hours."]}}